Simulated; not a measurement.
{"formula": "CsRbAgP", "space_group": "P2_1/m", "property": "spin–orbit splittings at the band edges", "method": {"name": "r²SCAN with spin–orbit coupling", "program": "dft", "known_error": "In our tests on 11 semiconductors with no atom heavier than tellurium, r²SCAN's split-off energies were typically 5% under the measured ones (in Carrier and Wei, arXiv:cond-mat/0403409), while its gaps are usually too narrow, and its spin splittings have had only one test against measurement (Sakano et al., arXiv:1205.3005)."}, "notes": ["The bands, and so the gap, were made self-consistent with spin–orbit coupling, with no atom moved.", "The crystal has an inversion, which with time reversal keeps every level twofold, so no band's spins are split.", "Coordinates of k are in the reciprocal axes of the conventional cell.", "The remaining notes are on the crystal's structure and ground state.", "The gap in r²SCAN+rVV10 is typically 20 to 30% too narrow, by our tests."], "values": {"r²SCAN_gap_without_the_coupling_eV": 1.26, "r²SCAN_gap_with_the_coupling_eV": 1.25, "valence_top_at": "Γ", "conduction_bottom_at": "zone-boundary point k = (0, 0, 0.5)", "valence_spin_splitting_meV": 0, "valence_spin_splitting_coefficient_α_eV_Å": 0, "conduction_spin_splitting_meV": 0, "conduction_spin_splitting_coefficient_α_eV_Å": 0}, "structure": {"cell": {"a": 6.428, "b": 6.127, "c": 6.807, "beta": 106.77}, "sites": [["Cs", "2e", 0.4546, 0.25, 0.8158], ["Rb", "2e", 0.8047, 0.25, 0.4867], ["Ag", "2a", 0, 0, 0], ["P", "2e", 0.2232, 0.25, 0.2542]], "relaxed_in": "r²SCAN+rVV10", "starting_structure": "a calculated one from the Open Quantum Materials Database"}, "ground_state": {"method": "r²SCAN+rVV10", "program": "dft", "energy_above_hull_meV_per_atom": 2, "magnetic_order": "none"}, "notes_on_the_results": {"notes": ["Without the coupling, neither edge is a threefold level that lies clear of the other bands, so no split-off energy is given."]}, "run_times": {"this_property": ["r²SCAN single point, 2 runs (8 atoms): 8 s (36 k-points) and 15 s (150 k-points) on 4 vCPUs (AMD EPYC).", "r²SCAN single point with band energies, 2 runs (8 atoms, 36 k-points): 9 s (bands at 10 k-points) and 13 s (bands at 88 k-points) on 4 vCPUs.", "r²SCAN+SOC single point with band energies (8 atoms, 36 k-points, with a search for the band edges over many further k-points): 9 s on 16 vCPUs (AMD EPYC).", "Together these used 5.4 vCPU-minutes."]}}